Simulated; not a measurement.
{"formula": "La2Ti2O7", "space_group": "C2/m", "property": "Seebeck coefficient against doping and temperature", "of": {"carriers": "electrons"}, "method": {"name": "Boltzmann equation at a constant relaxation time, on HSE06's bands with spin–orbit coupling, as our own script fitted them to its levels and r²SCAN's", "program": "The DFT code and BoltzTraP2 26.3.1", "known_error": "In our only tests with gaps over 1 eV in r²SCAN, on three oxides and TiCoSb, whose gaps reach 2.2 eV, it fell short of all 14 measured coefficients, typically by a third."}, "notes": ["BoltzTraP2 interpolated the bands from 240 k-points that symmetry leaves distinct, and misses further points near the edges by about 1 meV.", "Each mass is that of one parabolic band with as many electrons and the same conductivity or Seebeck coefficient.", "The values without an axis are for grains of all orientations side by side. In so low a symmetry the axes are the conductivity's principal ones, which are found anew at each doping and temperature.", "While one sign of carrier conducts, the coefficient depends on how the relaxation time changes with energy, and not on its length. The second set of values has scattering in proportion to the density of states, which in doped crystals missed measurements by more, nearly always falling short, and sometimes had the wrong sign.", "Doping only moves the Fermi level in the static crystal's bands, which is crude at 10²¹ per cm³. Phonon drag and polarons are left out, and whether the crystal can be so doped or so heated isn't calculated.", "The remaining notes are on the crystal's structure and ground state.", "In a wide-gap oxide of Ti, V, Nb, Ta, Mo or W, the gap in r²SCAN is typically 0 to 15% below the measured edge of absorption, by our tests."], "caution": "Some of these results are doubtful; see the notes after them.", "structure": {"cell": {"a": 7.484, "b": 9.592, "c": 5.157, "beta": 101.18}, "sites": [["La", "4g", 0, 0.3005, 0], ["Ti", "4i", 0.2292, 0, 0.418], ["O", "2c", 0, 0, 0.5], ["O", "4i", 0.3955, 0, 0.725], ["O", "8j", 0.2437, 0.1552, 0.2221]], "relaxed_in": "r²SCAN", "starting_structure": "a calculated one from the Alexandria database"}, "values": {"net_doping_per_cm3": [1e+18, 1e+19, 1e+20, 1e+21], "seebeck_coefficient_microvolt_per_K": {"300 K": [-689, -491, -294, -114], "600 K": [-766, -568, -370, -177], "900 K": [-808, -609, -411, -215]}, "seebeck_coefficient_with_scattering_by_density_of_states_microvolt_per_K": {"300 K": [-647, -449, -252, -68], "600 K": [-718, -520, -322, -128], "900 K": [-769, -571, -373, -178]}, "seebeck_coefficient_by_axis_microvolt_per_K": {"best conducting": {"300 K": [-691, -493, -297, -119], "600 K": [-768, -570, -372, -178], "900 K": [-806, -608, -409, -212]}, "second": {"300 K": [-680, -482, -284, -95], "600 K": [-747, -548, -350, -157], "900 K": [-790, -592, -394, -198]}, "third": {"300 K": [-728, -530, -334, -160], "600 K": [-818, -620, -422, -228], "900 K": [-855, -657, -458, -261]}}, "conductivity_over_relaxation_time_1e18_per_ohm_m_s": {"300 K": [0.01, 0.1, 1.0, 8.9], "600 K": [0.0073, 0.073, 0.72, 6.4], "900 K": [0.0052, 0.052, 0.51, 4.7]}, "conductivity_over_relaxation_time_by_axis_1e18_per_ohm_m_s": {"best conducting": {"300 K": [0.015, 0.15, 1.5, 14], "600 K": [0.011, 0.11, 1.1, 10], "900 K": [0.0079, 0.079, 0.79, 7.2]}, "second": {"300 K": [0.013, 0.13, 1.3, 10], "600 K": [0.0084, 0.083, 0.82, 6.8], "900 K": [0.0054, 0.054, 0.53, 4.7]}, "third": {"300 K": [0.0023, 0.023, 0.24, 2.6], "600 K": [0.0025, 0.025, 0.25, 2.5], "900 K": [0.0022, 0.022, 0.22, 2.2]}}, "fermi_level_above_the_conduction_band_bottom_eV": {"300 K": [-0.15, -0.09, -0.03, 0.06], "600 K": [-0.36, -0.24, -0.12, 0.02], "900 K": [-0.59, -0.41, -0.23, -0.04]}, "conductivity_mass_in_electron_masses": {"300 K": [2.7, 2.7, 2.8, 3.2], "600 K": [3.8, 3.8, 3.9, 4.4], "900 K": [5.4, 5.4, 5.5, 6.0]}, "seebeck_mass_in_electron_masses": {"300 K": [4.6, 4.6, 4.5, 4.2], "600 K": [4.1, 4.1, 4.1, 3.9], "900 K": [3.8, 3.8, 3.8, 3.6]}, "highest_power_factor_over_relaxation_time_1e10_W_per_m_K2_s": {"300 K": 13, "600 K": 20, "900 K": 22}, "doping_at_that_power_factor_per_cm3": {"300 K": 5e+20, "600 K": 9e+20, "900 K": 1e+21}, "seebeck_coefficient_at_that_power_factor_microvolt_per_K": {"300 K": -166, "600 K": -183, "900 K": -215}, "gap_of_these_bands_eV": 5.75}, "ground_state": {"method": "r²SCAN", "program": "dft", "energy_above_hull_meV_per_atom": 88, "magnetic_order": "none"}, "notes_on_the_results": {"notes": ["The bands are r²SCAN's, corrected by a fit to HSE06's own levels at 70 k-points. Near the edges the fit misses a point that is left out of it by about 6 meV, on average.", "The bands have a gap of 5.75 eV, against a gap of 4.57 eV in r²SCAN with spin–orbit coupling. HSE06 places f bands only roughly, so these results would be unreliable if the narrow f bands of La lay near a band edge, which this calculation doesn't tell.", "Within 0.3 eV of their bottom, the conduction bands have minima at a point near k = (0.43, 0, −0.04) (2 valleys), at the zone-boundary point k = (0, 1, 0.5) (one valley, 0.07 eV higher), at Γ (one valley, 0.11 eV higher) and at Γ (one valley, 0.24 eV higher). Here k is in the reciprocal axes of the conventional cell. Valleys with a barrier of under 15 meV between them count as one.", "The highest power factor is sought among the dopings of 10¹⁷ to 10²¹ per cm³ that give the coefficient the carriers' own sign, and leave the Fermi level within 0.5 eV of the gap. At 900 K it is still rising at one of those limits.", "The remaining notes are on the crystal's structure and ground state.", "The crystal lies 88 meV per atom above another structure of this formula, a measured one (COD 1001022) in space group P2_1."]}, "run_times": {"this_property": ["r²SCAN+SOC single point with band energies, 5 runs (11 atoms, 48 k-points): from 7 s (bands at 11 k-points) to 39 s (bands at 73 k-points) on 16 vCPUs, summing to 1.9 min.", "Gaussian-process model of a hybrid's correction to the bands, 4 runs: 2 to 4 s each on 4 vCPUs (Intel Xeon), summing to 12 s.", "HSE06+SOC single point with band energies, 3 runs (11 atoms, 24 k-points, light settings): from 2.6 min (bands at 18 k-points) to 3.9 min (bands at 23 k-points) on 16 vCPUs (Intel Xeon), summing to 9.8 min.", "BoltzTraP2, band interpolation and Boltzmann transport (11 atoms, 16 bands, 240 irreducible k-points): 7 s on 4 vCPUs (Intel Xeon).", "BoltzTraP2, band interpolation and search for valleys (11 atoms, 16 bands, 240 irreducible k-points): 2 s on 4 vCPUs (Intel Xeon).", "Together these used 3.1 vCPU-hours."]}}